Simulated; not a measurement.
{"formula": "HfNi2Rh", "space_group": "P4/mmm", "property": "relaxed structure and formation energy", "method": {"name": "r²SCAN", "program": "dft", "known_error": "On magnetic metals in our tests, it missed measured formation enthalpies by 0.08 eV per atom and volumes by 2% on average. Its competing phases and elements may have used any of our builds. Put on one zero, their energies agreed within 0.13 meV per atom in nine of ten, but about one magnetic run in fifty ended in another state."}, "notes": ["A learned potential took the relaxation's first steps, and DFT finished it. No distortion of lower symmetry was looked for, except any that an order of spins or orbitals brings, so the crystal may be unstable against one.", "The values with spin–orbit coupling rest on a further run, with no atom moved and the spins started along c. All the others leave it out.", "The hull is built from a list of measured and predicted phases of these elements, in the same method. Most of those were relaxed by a learned potential and then loosely by DFT, which in a few left the potential's cell as it was.", "In our tests the cohesive energies of 22 transition metals missed by 0.4 eV per atom on average, and a compound carries its elements' errors in proportion.", "The states at the Fermi level are averaged over about 0.1 eV.", "The formation energy is relative to hcp Hf, ferromagnetic fcc Ni and fcc Rh.", "Our list of phases has no other structure of this formula, so none was compared."], "caution": "Some of these results are doubtful; see the notes after them.", "values": {"formation_energy_eV_per_atom": -0.609, "energy_above_hull_meV_per_atom": 0, "cohesive_energy_eV_per_atom": 5.89, "band_gap_eV": 0.0, "states_at_fermi_level_per_eV_per_atom": 0.57, "unenhanced_sommerfeld_coefficient_mJ_per_K2_per_mol_of_atoms": 1.33, "density_g_per_cm3": 12.26, "volume_Å3_per_atom": 13.5, "magnetic_order": "ferromagnetic", "kind_of_order_is_decided_in_this_method": true, "net_moment_μB_per_formula_unit": 0.68, "formation_energy_with_spin_orbit_eV_per_atom": -0.612, "band_gap_with_spin_orbit_eV": 0.0, "states_at_fermi_level_with_spin_orbit_per_eV_per_atom": 0.56, "dimensions_of_bonding": 3, "is_polar": false, "nearest_neighbours_Å": {"Hf–Rh": 2.65, "Ni–Ni": 2.65}, "neighbours": {"Hf": "4 Rh at 2.65 Å and 8 Ni at 2.68 Å [cuboctahedron]", "Ni": "4 Ni at 2.65 Å, 4 Hf at 2.68 Å and 4 Rh at 2.68 Å [cuboctahedron]", "Rh": "4 Hf at 2.65 Å and 8 Ni at 2.68 Å [cuboctahedron]"}, "shortest_distances_of_other_pairs_Å": {"Hf–Hf": 3.75, "Rh–Rh": 3.75}, "lowest_mixture_of_other_formulas": [{"formula": "Hf2Ni3Rh3", "space_group": "Pmmm", "share_of_atoms": 0.667, "formation_energy_eV_per_atom": -0.651, "structure_is_from": "Alexandria"}, {"formula": "HfNi3", "space_group": "R-3m", "share_of_atoms": 0.333, "formation_energy_eV_per_atom": -0.498, "structure_is_from": "the Materials Project"}], "energy_above_that_mixture_meV_per_atom": -8}, "structure": {"cell": {"a": 3.752, "c": 3.835}, "sites": [["Hf", "1a", 0, 0, 0], ["Ni", "2e", 0, 0.5, 0.5], ["Rh", "1c", 0.5, 0.5, 0]], "relaxed_in": "r²SCAN", "before_relaxation": {"source": "a calculated one from the Alexandria database", "space_group": "P4/mmm", "cell": {"a": 3.79, "c": 3.856}, "sites": [["Hf", "1a", 0, 0, 0], ["Ni", "2e", 0, 0.5, 0.5], ["Rh", "1c", 0.5, 0.5, 0]]}}, "notes_on_the_results": {"notes": ["The relaxed crystal is itself among the listed phases, one from Alexandria.", "DFT often gives a metal weak moments that the real one lacks, so this one's may not be real."]}, "run_times": {"relaxation_and_ground_state": ["The learned potential PET-OMat, first guess at the structure, which DFT may not use (4 atoms): 14 s on 4 vCPUs (Intel Xeon).", "r²SCAN single point, 9 runs: from 5 s (4 atoms, 588 k-points, spin-polarised, light settings) to 33 s (8 atoms, 294 k-points, spin-polarised, light settings) on 4 vCPUs, summing to 1.9 min.", "r²SCAN relaxation, 3 runs (4 atoms): from 9 s (686 k-points, spin-polarised, 5 steps) to 36 s (3,920 k-points, 5 steps) on 4 vCPUs, summing to 76 s.", "r²SCAN relaxation (4 atoms, 3,920 k-points, spin-polarised, 4 steps): 24 s on 16 vCPUs (AMD EPYC).", "r²SCAN single point (8 atoms, 294 k-points, spin-polarised, light settings): 60 s on 4 vCPUs (Intel Xeon 6975P-C).", "r²SCAN single point, 2 runs (8 atoms, spin-polarised, light settings): 9 s (300 k-points) and 23 s (320 k-points) on one H100 GPU.", "r²SCAN single point with band energies (4 atoms, 3,920 k-points, bands at 354 k-points, spin-polarised): 47 s on 4 vCPUs (Intel Xeon 6975P-C).", "r²SCAN single point with density of states (4 atoms, 2,662 k-points, spin-polarised): 18 s on 4 vCPUs (Intel Xeon 6975P-C).", "r²SCAN+SOC single point with density of states (4 atoms, 2,662 k-points): 2.0 min on 4 vCPUs (Intel Xeon Platinum 8488C).", "Together these used 36 vCPU-minutes and 33 s of an H100."]}}